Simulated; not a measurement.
{"formula": "NiV2O6", "space_group": "P-31m", "property": "relaxed structure and formation energy", "method": {"name": "r²SCAN+U (U = 2.4 eV on Ni and 1 eV on V)", "program": "dft", "known_error": "On oxides and halides with a U in our tests, it missed measured formation enthalpies by 0.03 eV per atom and volumes by 1% on average. Its competing phases and elements may have used any of our builds. Put on one zero, their energies agreed within 0.13 meV per atom in nine of ten, but about one magnetic run in fifty ended in another state."}, "notes": ["A learned potential took the relaxation's first steps, and DFT finished it. No distortion of lower symmetry was looked for, except any that an order of spins or orbitals brings, so the crystal may be unstable against one.", "The hull is built from a list of measured and predicted phases of these elements, in the same method. Most of those were relaxed by a learned potential and then loosely by DFT, which in a few left the potential's cell as it was.", "The energies of the metals with a U, and of O₂, F₂ and Cl₂, each have a shift that is fitted to measured formation enthalpies.", "The formation energy is relative to Ni's fitted energy, V's fitted energy and O₂'s fitted energy.", "Its gap is called direct or indirect in the zone of the magnetic cell, which is twice as large as the crystal's primitive cell and folds its bands.", "In our tests on oxides of divalent Mn or Ni, the gap in r²SCAN with a U was mostly too narrow, by up to 1.8 eV.", "r²SCAN+U can choose the wrong magnetic order, or give one to a crystal that really has none."], "values": {"formation_energy_eV_per_atom": -2.017, "energy_above_hull_meV_per_atom": 90, "band_gap_eV": 1.73, "gap_is_direct": false, "least_direct_gap_eV": 1.77, "density_g_per_cm3": 4.83, "volume_Å3_per_atom": 9.8, "magnetic_order": "antiferromagnetic", "kind_of_order_is_decided_in_this_method": true, "net_moment_μB_per_formula_unit": 0.0, "dimensions_of_bonding": 3, "is_polar": false, "nearest_neighbours_Å": {"V–O": 1.86, "Ni–O": 2.07}, "neighbours": {"Ni": "6 O at 2.07 Å [NiO₆ octahedron]", "V": "6 O at 1.86 Å [VO₆ octahedron, angles 83 to 93°]", "O": "2 V at 1.86 Å (97° apart) and 1 Ni at 2.07 Å"}, "shortest_distances_of_other_pairs_Å": {"V–V": 2.79, "Ni–V": 3.54}, "lowest_mixture_of_other_formulas": [{"formula": "Ni2V2O7", "space_group": "P2_1/c", "share_of_atoms": 0.611, "formation_energy_eV_per_atom": -1.987, "structure_is_from": "the Materials Project"}, {"formula": "V2O5", "space_group": "P4/n", "share_of_atoms": 0.389, "formation_energy_eV_per_atom": -2.296, "structure_is_from": "our own calculations"}], "energy_above_that_mixture_meV_per_atom": 90}, "measured": ["Measured on V2NiO6 (P-1): volume 10.88 Å³/atom (diffraction)."], "structure": {"cell": {"a": 4.826, "c": 4.372}, "sites": [["Ni", "1a", 0, 0, 0], ["V", "2d", "1/3", "2/3", 0.5], ["O", "6k", 0.3536, 0, 0.2678]], "relaxed_in": "r²SCAN+U (U = 2.4 eV on Ni and 1 eV on V)", "before_relaxation": {"source": "a calculated one from the Open Quantum Materials Database", "space_group": "P-31m", "cell": {"a": 4.828, "c": 4.352}, "sites": [["Ni", "1a", 0, 0, 0], ["V", "2d", "1/3", "2/3", 0.5], ["O", "6k", 0.3518, 0, 0.2633]]}}, "notes_on_the_results": {"notes": ["Through its 6 O, Ni shares corners with 12 V. Through its 6 O, V shares edges with 3 V, and corners with 6 Ni.", "Another structure of this formula, a measured one (COD 2002496) in space group P-1, lies 90 meV per atom below the crystal. That structure has a formation energy of −2.107 eV per atom and 10.9 Å³ per atom, and is listed with 27 atoms in its primitive cell. On its own mesh of k-points, that structure's gap is 2.2 eV in r²SCAN+U (a full calculation may find another magnetic order, and a gap that differs by about 1 eV).", "The V₂O₅ in the mixture lies 11 meV per atom below a measured form, which is in space group Pmmn (COD 2020756).", "Occupations of the d shells' natural orbitals, out of 1 for each spin, with U = 2.4 eV on Ni and 1 eV on V: Ni, majority 1.00 × 2, 0.99, 0.98 × 2 and minority 0.99 × 3, 0.13 × 2; V, 0.38 × 2, 0.27, 0.26 × 2 in both spins."]}, "run_times": {"relaxation_and_ground_state": ["The learned potential PET-OMat, first guess at the structure, which DFT may not use (9 atoms): 7 s on 4 vCPUs (Intel Xeon).", "r²SCAN+U single point, 8 runs: from 7 s (9 atoms, 5×5×5 k-mesh, spin-polarised) to 20 s (9 atoms, 576 k-points, spin-polarised) on 4 vCPUs (AMD EPYC), summing to 94 s.", "r²SCAN+U single point, 5 runs (spin-polarised): from 8 s (18 atoms, 96 k-points, light settings) to 15 s (36 atoms, 48 k-points, light settings) on 16 vCPUs (AMD EPYC), summing to 55 s.", "r²SCAN+U relaxation (9 atoms, 5×5×5 k-mesh, spin-polarised, 7 steps): 14 s on 4 vCPUs (AMD EPYC).", "r²SCAN+U single point with band energies, 2 runs (18 atoms, 320 k-points, spin-polarised): 14 s (bands at 60 k-points) and 17 s (bands at 69 k-points) on 16 vCPUs (AMD EPYC).", "Together these used 31 vCPU-minutes."]}}